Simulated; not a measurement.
{"formula": "GdNbO4", "space_group": "C2/c", "property": "core-level shift in X-ray photoemission", "of": {"line": "Nb 3d", "reference": "niobium, in space group 229"}, "method": {"name": "r²SCAN without spin–orbit coupling, with a core electron taken out of one atom in a supercell of 72 atoms, and the valence electrons relaxed (ΔSCF). Our own script subtracts the reference crystal's result", "program": "VASP 6.6.1, with our DFT code and pydefect 0.10.1 for a charged supercell's images", "known_error": "Our only tests on magnets were ten lines of Fe, Co, Ni, NiO, Co₃Sn₂S₂, CuBi₂O₄ and VN (to which r²SCAN gives moments), of which divalent Cu's lay 1.5 eV below the measured one, and the others from 0.7 below to 0.4 above, while in ionic oxides without moments most lines were about 1 eV too high."}, "notes": ["The hole leaves the supercell charged. The screening part includes a correction of +0.42 eV for its periodic images, with the electrons' permittivity of 4.8 to 5.4 that our DFT code gives in PBEsol.", "Counted from the valence band's top, as the known error's measurements of such crystals are too, a shift tells as much of that top as of the atom's charge. Counted from the Fermi level, as most spectra are, the line would lie higher by up to that top's real distance from the conduction band. The top is r²SCAN's, whose error differs between kinds of state, so a small shift between two crystals with unlike tops may be the functional's.", "The f states of Gd are treated as ordinary bands, without spin–orbit coupling or a correction for their correlation. If they lie at the valence band's top, the energy, which is counted from there, is less sure than usual.", "A positive shift is a higher binding energy than the reference's. The initial-state part is from the level's depth in the ground state, and the screening part is positive where the hole is screened less well than in the reference. Satellites, vibrations and surfaces are left out.", "The level's depth is from the crystal's own cell, and the screening part from two runs of the supercell with the same settings, with the hole and without. There the hole's atom is a species of its own, and the others may have softer PAW files.", "The reference was calculated at its measured structure.", "The remaining notes are on the crystal's structure and ground state.", "In a wide-gap oxide of Ti, V, Nb, Ta, Mo or W, the gap in r²SCAN is typically 0 to 15% below the measured edge of absorption, by our tests.", "r²SCAN can choose the wrong magnetic order, or give one to a crystal that really has none."], "values": {"binding_energy_from_the_valence_band_top_eV": 204.41, "binding_energy_shift_eV": 2.11, "initial_state_part_eV": 0.22, "screening_part_eV": 1.9, "counted_from": "the valence band's top", "reference_counted_from": "the Fermi level"}, "structure": {"cell": {"a": 7.151, "b": 11.119, "c": 5.127, "beta": 131.61}, "sites": [["Gd", "4e", 0, 0.1286, 0.25], ["Nb", "4e", 0, 0.6071, 0.25], ["O", "8f", 0.1571, 0.2909, 0.6612], ["O", "8f", 0.2444, 0.4674, 0.1969]], "relaxed_in": "r²SCAN", "starting_structure": "a calculated one from the Materials Project"}, "ground_state": {"method": "r²SCAN", "program": "our DFT code", "energy_above_hull_meV_per_atom": 0, "magnetic_order": "antiferromagnetic"}, "notes_on_the_results": {"notes": ["The spins were started in the crystal's antiferromagnetic order. The reference, niobium, is calculated with no moments allowed, so any shift includes what the moments themselves do."]}, "run_times": {"this_property": ["Our DFT code, PBEsol DFPT permittivity and Born charges with their ground state (12 atoms, 60 k-points, 72-point k-mesh for the field's response in a reduced basis, 192-point k-mesh for the sum of the electric susceptibility, spin-polarised): 99 s on 16 vCPUs (AMD EPYC).", "pydefect, image-charge correction: 1 s on 4 vCPUs (AMD EPYC).", "Its runs, timed or not, include those on its reference."]}}